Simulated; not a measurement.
{"formula": "Sc2CoSn6", "space_group": "Cmmm", "property": "electric field gradients and quadrupole couplings", "method": {"name": "r²SCAN", "program": "dft", "known_error": "In our tests on 74 crystals, 83 quadrupole couplings of various elements lay typically 10% from the measured ones, and within 25% four times in five, though small ones can be far off."}, "notes": ["The gradients are for atoms at rest. Vzz is the tensor's principal value of largest size. A coupling is the size of eQVzz/h, for the isotope's tabulated quadrupole moment Q (Stone, IAEA, INDC(NDS)-0833, 2021). A site's number counts its element's sites in the structure's order.", "Spin–orbit coupling is left out, which can move the gradients at and beside Sn. In our tests it moved some heavy elements' by next to nothing, and Bi's in Bi₂Se₃ by over half.", "The remaining notes are on the crystal's structure and ground state.", "r²SCAN puts the magnetic metals Cr, Fe and Co too low in energy beside many of their compounds, so one that has been made can seem unstable, most of all where that element is among its competing phases. r²SCAN puts grey tin, the reference for Sn, about 0.1 eV per atom too far below white tin, the metal (against the real difference in Mehl et al., arXiv:2010.07168). So a metal's formation energy can be about 0.1 eV too high for each Sn atom, as our fit to measured intermetallics also finds, with a wide scatter. That changes its energy above the hull only where elemental Sn is a competing phase."], "caution": "Some of these results are doubtful; see the notes after them.", "structure": {"cell": {"a": 4.241, "b": 22.128, "c": 4.276}, "sites": [["Sc", "4i", 0, 0.1791, 0], ["Co", "2c", 0.5, 0, 0.5], ["Sn", "4i", 0, 0.4294, 0], ["Sn", "4j", 0, 0.071, 0.5], ["Sn", "4j", 0, 0.2955, 0.5]], "relaxed_in": "r²SCAN", "starting_structure": "a calculated one, made by putting other elements into a structure from the Materials Project or the Crystallography Open Database and relaxing it with the learned potential PET-OMat"}, "values": {"sites": {"Sc": {"Vzz_1e21_V_per_m2": -0.41, "asymmetry": 0.67, "Vzz_axis": "along b", "isotope": "45Sc", "quadrupole_coupling_size_MHz": 2.16, "highest_NQR_line_MHz": 0.442}, "Co": {"Vzz_1e21_V_per_m2": 0.62, "asymmetry": 0.08, "isotope": "59Co", "quadrupole_coupling_size_MHz": 6.34, "highest_NQR_line_MHz": 1.36}, "Sn1": {"Vzz_1e21_V_per_m2": 10.9, "asymmetry": 0.24}, "Sn2": {"Vzz_1e21_V_per_m2": 11.0, "asymmetry": 0.17}, "Sn3": {"Vzz_1e21_V_per_m2": 14.9, "asymmetry": 0.81}}}, "ground_state": {"method": "r²SCAN", "program": "dft", "energy_above_hull_meV_per_atom": 28, "magnetic_order": "none"}, "notes_on_the_results": {"notes": ["At Co, Sn1, Sn2 and Sn3, a coarser mesh of k-points may change the gradient by up to a quarter, or by 0.04 × 10²¹ V/m² where it is small.", "Where the asymmetry is near 1, Vzz's sign and axis say little."]}, "run_times": {"this_property": ["r²SCAN single point with electric field gradients, 2 runs (9 atoms): 15 s (900 k-points) and 33 s (2,160 k-points) on 16 vCPUs (AMD EPYC)."]}}